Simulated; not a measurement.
{"formula": "Gd4Al4O11", "space_group": "Pm", "property": "piezoelectric response", "method": {"name": "r²SCAN, from the Berry phases and stresses of strained cells, the Born charges and the vibrations at Γ, at 0 K, with those charges from Berry phases, and with the electronic permittivity in PBEsol, in its magnetic order", "program": "dft", "known_error": "In our tests of r²SCAN on three crystals like wurtzite, d₃₃ was 2 to 20% from the measured one, and a soft crystal's coefficients, or those whose electrons' and atoms' parts largely cancel, can be much further off; none of those tests was on a magnet."}, "notes": ["The coefficients are the independent ones of one domain, in Voigt's notation, with x along a and y in the plane of a and b. e is for a held strain, and d for a free crystal. Both change sign in the inverted crystal.", "The remaining notes are on the crystal's structure and ground state.", "The gap in r²SCAN is typically 20 to 30% too narrow, by our tests.", "r²SCAN can choose the wrong magnetic order, or give one to a crystal that really has none."], "values": {"largest_longitudinal_e_C_per_m2": 0.4, "largest_longitudinal_d_pC_per_N": 1.5, "largest_shear_d_pC_per_N": 3.7, "size_of_hydrostatic_d_pC_per_N": 1.5, "largest_longitudinal_g_mV_m_per_N": 6.6, "largest_thickness_coupling_k2_percent": 0.2, "largest_shear_thickness_coupling_k2_percent": 0.6, "largest_clamped_film_e31f_C_per_m2": 0.56, "largest_harvesting_figure_GPa": 1.4, "e_C_per_m2": {"e11": 0.25, "e12": 0.23, "e13": 0.3, "e15": 0.35, "e24": 0.27, "e26": -0.34, "e31": -0.17, "e32": 0.0, "e33": 0.02, "e35": -0.05}, "d_pC_per_N": {"d11": 0.3, "d12": 0.4, "d13": 0.7, "d15": 3.7, "d24": 1.9, "d26": -2.5, "d31": -0.6, "d32": 0.2, "d33": 0.2, "d35": -0.5}, "elastic_constants_GPa": {"C11": 384, "C12": 134, "C13": 110, "C22": 284, "C23": 103, "C33": 300, "C44": 138, "C55": 95.4, "C66": 133, "C15": -4.6, "C25": -3.7, "C35": -0.2, "C46": 0.2}}, "structure": {"cell": {"a": 5.243, "b": 7.415, "c": 5.298, "beta": 90.17}, "sites": [["Gd", "1a", 0, 0, 0], ["Gd", "1a", 0.4848, 0, 0.5013], ["Gd", "1b", 0.4994, 0.5, 0.5746], ["Gd", "1b", 0.9855, 0.5, 0.0781], ["Al", "2c", 0.4931, 0.2511, 0.0383], ["Al", "2c", 0.9919, 0.2515, 0.5392], ["O", "1a", 0.5633, 0, 0.0547], ["O", "1a", 0.9211, 0, 0.5516], ["O", "1b", 0.422, 0.5, 0.0233], ["O", "2c", 0.2094, 0.2144, 0.2553], ["O", "2c", 0.2766, 0.2126, 0.7536], ["O", "2c", 0.7098, 0.2891, 0.3228], ["O", "2c", 0.7767, 0.2862, 0.823]], "relaxed_in": "r²SCAN", "starting_structure": "a calculated one from the Open Quantum Materials Database"}, "ground_state": {"method": "r²SCAN", "program": "dft", "energy_above_hull_meV_per_atom": 75, "magnetic_order": "ferrimagnetic"}, "notes_on_the_results": {"notes": ["Perturbation theory here doesn't take r²SCAN with spin, so the electronic permittivity, on which k² and g rest in part, is PBEsol's. HSE06 gave no electronic permittivity. The response to a field didn't converge with the k-points of our usual mesh, and no finer one was run. So PBEsol stood in for HSE06. In our tests PBEsol+U's value was 8 to 34% above HSE06's in seven magnets, and 81% in one with a narrow gap, so it doesn't compare well with another crystal's in HSE06.", "The longitudinal e is largest in size along (x, y, z) = (0.87, 0.00, 0.48), at +0.40 C/m². Of that, 0.00 comes from the electrons with the atoms held, and +0.40 from the atoms' shifts, to which the vibration at 198 cm⁻¹ (53% O, 30% Gd and 17% Al, by kinetic energy) gives +0.34.", "A plate's most nearly longitudinal thickness vibration has a coupling k² of up to 0.2%, with the plate's normal along (x, y, z) = (0.83, 0.00, 0.56). Along it, the static permittivity with the cell held is 25.4, and the stiffness against stretching is 334 GPa. A shear thickness vibration's k² is up to 0.6%, with the normal along (x, y, z) = (1.00, 0.00, 0.05). Its motion is along (x, y, z) = (−0.02, 0.00, 1.00), with an e of 0.35 C/m² in size and a stiffness at zero field of 95.8 GPa. The static permittivity along that normal is 25.2.", "In a film that its substrate holds in the plane, the transverse coefficient e₃₁,f, which is the charge on its faces for a stretch in the plane, is up to 0.56 C/m² in size, with the film's normal along (x, y, z) = (−0.81, 0.00, 0.58). With that normal, e₃₁,f is −0.56 C/m² for a stretch along (x, y, z) = (0.58, 0.00, 0.81), against −0.18 for one across that. Of the −0.56, −0.03 comes from the electrons with the atoms held, and −0.53 from the atoms' shifts, to which the vibration at 198 cm⁻¹ (53% O, 30% Gd and 17% Al, by kinetic energy) gives −0.52. The harvesting figure e₃₁,f²/ε is up to 1.4 GPa, with the normal along (x, y, z) = (−0.81, 0.00, 0.59), where the film's relative permittivity is 24.3.", "In size, the largest longitudinal d is 1.5 pC/N, along (x, y, z) = (0.82, 0.00, 0.57). The largest voltage coefficient g of a plate with electrodes on its faces, which is d over the free crystal's permittivity, both along its normal, is 6.6 mV m/N, along (x, y, z) = (−0.53, 0.70, 0.47). The largest shear coefficient of any cut is 3.7 pC/N in size, with the field along a, and the shear in a plane that contains the field. The hydrostatic coefficient, which is the polarisation that an equal pressure on all sides gives, is 1.5 pC/N in size.", "For comparison, the crystal was relaxed again and calculated wholly in PBEsol. Its volume there is 0.6% smaller. Its gap on the k-mesh is then 0.36 eV. That gives a largest longitudinal e of 0.46 C/m² and d of 1.8 pC/N. That relaxation, and any run in PBEsol with phonons or Berry phases, count in this record's times, but not in its values.", "The remaining notes are on the crystal's structure and ground state.", "Its opposed Gd moments are equal, as in an antiferromagnet, and it counts as ferrimagnetic only because no symmetry relates their sites."]}, "run_times": {"this_property": ["r²SCAN finite-difference Γ-point phonons with their ground state (19 atoms, 108 k-points, spin-polarised): 23 min on 16 vCPUs (AMD EPYC).", "r²SCAN single point with Berry-phase polarisation, 65 runs (19 atoms, 245 k-points, spin-polarised): 1.8 to 8.1 min each on 16 vCPUs, summing to 3.3 h.", "r²SCAN single point with Berry-phase polarisation, 9 runs (19 atoms, 245 k-points, spin-polarised): 5.3 to 18 min each on 4 vCPUs, summing to 89 min.", "HSE06 single point (19 atoms, 36 k-points, spin-polarised): 59 s on 16 vCPUs (AMD EPYC).", "HSE06 DFPT permittivity and Born charges with their ground state (19 atoms, 36 k-points, spin-polarised): 30 min on 32 vCPUs (AMD EPYC).", "PBEsol single point (19 atoms, 54 k-points, spin-polarised): 28 s on 4 vCPUs (AMD EPYC).", "PBEsol single point, 3 runs (19 atoms, spin-polarised): from 21 s (192 k-points) to 25 s (200 k-points) on 16 vCPUs (AMD EPYC), summing to 70 s.", "PBEsol single point with band energies, 4 runs (19 atoms, 200 k-points, spin-polarised): from 25 s (bands at 31 k-points) to 64 s (bands at 189 k-points) on 16 vCPUs (AMD EPYC), summing to 3.0 min.", "PBEsol DFPT permittivity and Born charges with their ground state (19 atoms, 200 k-points, 1,960-point k-mesh for the field's response in a reduced basis, spin-polarised): 10 min on 32 vCPUs (AMD EPYC).", "PBEsol relaxation (19 atoms, 96 k-points, spin-polarised, 5 steps): 20 s on 16 vCPUs (AMD EPYC).", "PBEsol DFPT Γ-point phonons, permittivity and Born charges with their ground state (19 atoms, 200 k-points, 1,440-point k-mesh for the field's response in a reduced basis, spin-polarised): 38 min on 32 vCPUs (AMD EPYC).", "PBEsol single point with Berry-phase polarisation, 7 runs (19 atoms, 486 k-points, spin-polarised): 2.2 to 8.7 min each on 16 vCPUs, summing to 31 min.", "PBEsol single point with Berry-phase polarisation, 2 runs (19 atoms, 486 k-points, spin-polarised): 27 to 39 s each on one H100 GPU.", "Together these used 116 vCPU-hours and 66 s of an H100."]}}